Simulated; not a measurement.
{"formula": "Y3BeCrS7", "space_group": "P6_3", "property": "electronic permittivity and Born charges", "method": {"name": "HSE06 perturbation theory, with the ions held, on the structure from r²SCAN, in its magnetic order", "program": "dft", "known_error": "In our tests of HSE06 on 15 magnetic insulators, beside four in which it gave no value or didn't finish, the electronic permittivity was typically 6% from the measured one, and no crystal's mean error was much over 10%, except in two compounds of Eu, whose values were 20 and 51% too high."}, "notes": ["The indices and the reflectance, at normal incidence, hold well below the gap and above the vibrations, and the polarisability is by Clausius and Mossotti's relation. A single permittivity is a mean over directions, and the single index and the reflectance follow from the mean electronic permittivity. The principal indices are listed lowest first, and the birefringence is their spread.", "Tensors have x along a and y in the plane of a and b, and a Born tensor is that of the atom at its site's listed position, with a row for each direction of the field. An element's sites are numbered in the structure's order.", "The structure's stability wasn't tested in HSE06.", "The remaining notes are on the crystal's structure and ground state.", "r²SCAN can choose the wrong magnetic order, or give one to a crystal that really has none."], "caution": "Some of these results are doubtful; see the notes after them.", "structure": {"cell": {"a": 9.592, "c": 6.021}, "sites": [["Y", "6c", 0.1534, 0.3952, 0], ["Be", "2b", "1/3", "2/3", 0.4135], ["Cr", "2a", 0, 0, 0.3311], ["S", "2b", "1/3", "2/3", 0.7634], ["S", "6c", 0.0957, 0.2266, 0.5875], ["S", "6c", 0.1017, 0.5806, 0.279]], "relaxed_in": "r²SCAN", "starting_structure": "a calculated one from the Materials Project"}, "values": {"electronic_permittivity": 6.57, "refractive_index": 2.56, "principal_refractive_indices": [2.532, 2.532, 2.626], "birefringence": 0.094, "reflectance_below_the_gap": 0.193, "electronic_polarisability_Å3_per_formula_unit": 37.2, "electronic_permittivity_tensor": [[6.41, 0, 0], [0, 6.41, 0], [0, 0, 6.9]], "born_charges_e": [{"site": "Y", "mean": 3.95, "tensor": [[3.51, -0.19, 0.23], [-0.1, 4.74, 0.63], [0.25, 0.24, 3.61]]}, {"site": "Be", "mean": 1.68, "tensor": [[1.48, 0.03, 0], [-0.03, 1.48, 0], [0, 0, 2.08]]}, {"site": "Cr", "mean": 2.17, "tensor": [[1.39, -0.01, 0], [0.01, 1.39, 0], [0, 0, 3.73]]}, {"site": "S1", "mean": -2.3, "tensor": [[-2.2, 0.01, 0], [-0.01, -2.2, 0], [0, 0, -2.51]]}, {"site": "S2", "mean": -2.11, "tensor": [[-1.75, 0.01, 0.11], [-0.08, -1.96, -0.55], [0.03, -0.34, -2.61]]}, {"site": "S3", "mean": -2.36, "tensor": [[-2.58, 0.21, 0.45], [0.23, -2.41, -0.07], [0.44, -0.18, -2.1]]}]}, "ground_state": {"method": "r²SCAN", "program": "dft", "energy_above_hull_meV_per_atom": 48, "magnetic_order": "antiferromagnetic"}, "notes_on_the_results": {"notes": ["Where the gap without exact exchange is narrow or closed, as it is here, HSE06's electronic permittivity can be far off.", "The remaining notes are on the crystal's structure and ground state.", "Without a U, the gap in r²SCAN of a compound with moments on an open d shell can be several times too narrow."]}, "run_times": {"this_property": ["HSE06 single point (24 atoms, 36 k-points, spin-polarised): 1.8 min on 16 vCPUs (AMD EPYC).", "HSE06 DFPT permittivity and Born charges with their ground state (24 atoms, 36 k-points, further k-points of its own for the field's response, spin-polarised): 16 min on 32 vCPUs (AMD EPYC).", "Together these used 8.7 vCPU-hours."]}}